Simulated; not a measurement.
{"formula": "BaTi6O13", "space_group": "P-1", "property": "phonon spectrum", "method": {"name": "harmonic phonons by finite displacements in r²SCAN", "program": "The DFT code for the forces and phonopy 4.13 for the interpolation, with our own scripts for the force constants and sums", "known_error": "In our tests of r²SCAN on insulators without moments, the highest optical frequency at Γ, without any longitudinal shift, was typically 1.3% from the measured one (91 crystals) and the entropy at 298 K 1.2% (62), with nine in ten within about 6 and 4%, but one soft polar mode was 30% too low."}, "notes": ["The force constants are from frozen waves at 8 distinct wavevectors, on a superlattice that is at least 14 Å across.", "The LO–TO splitting is from Born charges and ε∞ found by perturbation theory with r²SCAN.", "The optical frequencies at Γ are without the shift of the longitudinal modes.", "The sums over the modes are given whether or not the crystal survives to each temperature, and leave out anharmonicity and thermal expansion.", "An instability between the calculated wavevectors could be missed, as could a weak one to a uniform strain.", "The Debye temperature is that of a Debye spectrum with the same mean frequency, and can lie far from the usual one, which rests on the sound waves.", "The dispersion's lines are in the reciprocal axes of the conventional cell, and run from Γ up to the wave that doubles the primitive cell. A point with * is interpolated, which is least sure for the lowest branches, and can make a real mode imaginary. At ζ = 0 the longitudinal modes have their shift for that direction. Only the lowest and the highest modes are listed, and … stands for the rest.", "Wavevectors q are in the reciprocal axes of the conventional cell.", "The remaining notes are on the crystal's structure and ground state.", "In a wide-gap oxide of Ti, V, Nb, Ta, Mo or W, the gap in r²SCAN is typically 0 to 15% below the measured edge of absorption, by our tests."], "values": {"has_imaginary_modes": false, "highest_frequency_cm-1": 863, "optical_frequencies_at_gamma_cm-1": [75, 78, 79, 81, 86, 101, 112, 115, 116, 130, 140, 140, 146, 155, 159, 173, 176, 180, 185, 194, 199, 206, 206, 216, 217, 221, 224, 224, 228, 229, 246, 251, 258, 261, 262, 267, 270, 277, 278, 280, 282, 289, 291, 292, 298, 311, 312, 318, 318, 319, 323, 333, 334, 341, 345, 348, 348, 359, 359, 368, 378, 380, 382, 389, 397, 400, 403, 406, 414, 424, 426, 429, 430, 439, 441, 443, 450, 456, 462, 469, 474, 477, 486, 489, 491, 492, 497, 499, 513, 521, 522, 525, 530, 536, 538, 550, 563, 568, 570, 581, 585, 588, 607, 608, 614, 626, 694, 710, 720, 728, 737, 754, 756, 766, 796, 829, 848], "highest_longitudinal_frequency_at_gamma_cm-1": 863, "frequencies_at_zone_boundary_cm-1": {"q = (0, 0, 1/2)": [53, 56, 61, 62, 78, 85, 86, 94, 99, 110, 121, 123, 127, 134, 140, 143, 155, 157, 168, 170, 179, 184, 187, 201, 206, 212, 215, 215, 217, 221, 226, 228, 237, 243, 250, 260, 261, 264, 267, 267, 279, 280, 280, 289, 289, 293, 300, 310, 310, 312, 316, 318, 325, 332, 341, 343, 346, 353, 355, 355, 357, 362, 372, 375, 378, 386, 395, 396, 398, 410, 412, 419, 419, 425, 426, 434, 435, 442, 442, 453, 459, 470, 472, 475, 483, 484, 489, 497, 500, 501, 513, 519, 521, 523, 526, 532, 536, 547, 556, 574, 580, 582, 585, 599, 600, 603, 606, 623, 664, 689, 724, 734, 735, 750, 758, 763, 797, 816, 829, 860], "q = (0, 1/2, 0)": [61, 68, 70, 71, 79, 83, 96, 99, 113, 116, 121, 124, 129, 139, 142, 147, 152, 161, 163, 171, 178, 182, 189, 197, 199, 212, 214, 217, 228, 229, 233, 234, 242, 246, 249, 254, 254, 259, 260, 269, 269, 277, 278, 282, 288, 289, 299, 307, 309, 312, 317, 321, 331, 332, 336, 338, 344, 345, 351, 356, 360, 365, 378, 384, 384, 389, 399, 402, 404, 407, 412, 420, 420, 421, 430, 433, 435, 440, 443, 446, 461, 468, 468, 473, 484, 488, 489, 496, 500, 504, 505, 508, 519, 522, 531, 533, 546, 555, 555, 565, 570, 582, 585, 587, 600, 603, 622, 631, 694, 696, 709, 726, 732, 747, 776, 785, 788, 798, 815, 838], "q = (0, 1/2, 1/2)": [64, 69, 71, 75, 80, 86, 103, 106, 110, 120, 122, 126, 126, 133, 137, 144, 152, 157, 161, 170, 179, 183, 186, 194, 206, 206, 213, 222, 223, 227, 235, 235, 244, 244, 250, 254, 255, 260, 261, 265, 267, 280, 281, 288, 290, 293, 302, 306, 312, 314, 317, 320, 324, 326, 328, 339, 342, 347, 354, 356, 366, 369, 375, 378, 387, 391, 394, 397, 403, 410, 413, 415, 417, 424, 426, 436, 437, 444, 444, 450, 455, 462, 475, 478, 482, 491, 494, 496, 498, 500, 503, 505, 517, 524, 530, 546, 548, 550, 552, 557, 572, 578, 584, 588, 602, 605, 609, 638, 689, 695, 709, 720, 743, 759, 766, 782, 791, 794, 814, 845], "q = (1/2, 1/2, 0)": [65, 71, 73, 80, 83, 85, 99, 101, 113, 117, 119, 121, 126, 128, 140, 145, 151, 154, 170, 173, 184, 190, 194, 196, 202, 207, 214, 221, 223, 225, 235, 237, 241, 248, 249, 258, 263, 265, 265, 271, 272, 273, 274, 280, 282, 295, 297, 302, 305, 310, 312, 317, 318, 322, 327, 338, 341, 347, 353, 353, 358, 359, 368, 368, 380, 383, 385, 397, 404, 409, 417, 422, 425, 426, 434, 438, 445, 445, 452, 459, 462, 471, 472, 478, 478, 485, 489, 492, 496, 497, 502, 516, 521, 522, 532, 534, 545, 548, 556, 567, 574, 579, 581, 588, 594, 598, 624, 635, 686, 697, 715, 729, 731, 744, 757, 768, 798, 813, 824, 846], "q = (1/2, 1/2, 1/2)": [66, 70, 71, 80, 80, 86, 100, 107, 107, 115, 116, 121, 126, 127, 135, 149, 151, 163, 164, 174, 182, 185, 190, 203, 203, 209, 214, 223, 224, 227, 232, 237, 241, 244, 252, 252, 255, 258, 264, 266, 268, 275, 276, 284, 290, 291, 294, 296, 301, 314, 316, 319, 321, 325, 336, 339, 343, 346, 350, 354, 362, 364, 370, 377, 383, 385, 392, 402, 404, 412, 415, 420, 426, 426, 430, 435, 445, 446, 449, 454, 456, 467, 467, 476, 478, 483, 486, 489, 496, 498, 500, 506, 518, 532, 536, 538, 545, 551, 555, 560, 574, 576, 582, 588, 590, 598, 628, 630, 699, 702, 707, 724, 731, 743, 749, 776, 790, 809, 834, 849], "q = (1/2, 0, 0)": [69, 71, 71, 74, 75, 81, 104, 105, 107, 110, 115, 129, 135, 137, 138, 140, 146, 154, 160, 166, 181, 184, 192, 194, 196, 209, 213, 218, 220, 228, 235, 237, 238, 244, 252, 252, 263, 265, 270, 270, 272, 279, 283, 288, 292, 296, 306, 308, 308, 308, 318, 320, 322, 325, 331, 338, 344, 344, 347, 361, 362, 369, 373, 376, 380, 384, 390, 392, 396, 408, 408, 420, 421, 422, 433, 442, 443, 445, 451, 459, 464, 467, 467, 471, 476, 481, 484, 489, 502, 503, 514, 520, 526, 531, 533, 543, 550, 554, 566, 568, 574, 577, 579, 583, 591, 595, 610, 641, 685, 694, 697, 715, 737, 739, 770, 781, 783, 792, 839, 844], "q = (1/2, 0, 1/2)": [70, 71, 73, 76, 78, 84, 105, 105, 109, 114, 119, 123, 126, 129, 132, 139, 150, 156, 165, 168, 181, 185, 195, 197, 205, 216, 217, 220, 222, 227, 229, 234, 238, 242, 243, 253, 257, 262, 264, 275, 275, 279, 280, 288, 291, 292, 292, 308, 310, 311, 317, 319, 327, 328, 334, 339, 343, 346, 351, 355, 365, 373, 373, 381, 382, 391, 391, 393, 397, 405, 411, 412, 418, 421, 432, 436, 441, 442, 449, 454, 461, 462, 467, 476, 484, 486, 487, 489, 494, 505, 505, 515, 529, 532, 534, 551, 560, 565, 565, 568, 574, 576, 580, 585, 586, 588, 616, 634, 675, 676, 705, 723, 725, 752, 764, 770, 800, 802, 832, 844]}, "dispersion_cm-1": {"(ζ, 0, 0)": {"ζ = 0": [0, 0, 0, 75, 78, 79, 82, 86, 101, 113, 115, 116, 130, 140, 143, 146, 155, "…", 766, 796, 808, 829, 854], "ζ = 1/4*": [45, 48, 71, 74, 77, 82, 87, 99, 106, 115, 118, 120, 125, 133, 141, "…", 774, 791, 801, 832, 852], "ζ = 1/2": [69, 71, 71, 74, 75, 81, 104, 105, 107, 110, 115, 129, 135, 137, 138, "…", 781, 783, 792, 839, 844]}, "(0, ζ, 0)": {"ζ = 0": [0, 0, 0, 75, 79, 79, 81, 86, 101, 112, 115, 116, 130, 140, 146, 149, 155, "…", 766, 796, 798, 829, 850], "ζ = 1/4*": [41, 47, 72, 73, 77, 84, 86, 95, 104, 113, 120, 126, 135, 137, 140, "…", 779, 790, 799, 824, 844], "ζ = 1/2": [61, 68, 70, 71, 79, 83, 96, 99, 113, 116, 121, 124, 129, 139, 142, "…", 785, 788, 798, 815, 838]}, "(0, 0, ζ)": {"ζ = 0": [0, 0, 0, 75, 78, 79, 82, 86, 103, 114, 115, 116, 130, 140, 143, 146, 157, "…", 766, 796, 817, 829, 859], "ζ = 1/4*": [32, 33, 58, 71, 74, 81, 84, 88, 103, 105, 114, 122, 128, 136, 144, "…", 765, 797, 816, 829, 859], "ζ = 1/2": [53, 56, 61, 62, 77, 85, 86, 94, 99, 110, 121, 123, 127, 134, 140, "…", 763, 797, 816, 829, 860]}}, "density_of_states": {"bin_width_cm-1": 50, "percent_of_modes": [0, 6, 8, 6, 9, 10, 9, 8, 9, 9, 7, 7, 2, 1, 3, 3, 2, 0]}, "mean_frequency_cm-1": 378, "mean_frequency_by_element_cm-1": {"Ba": 86, "Ti": 301, "O": 436}, "debye_temperature_of_the_mean_frequency_K": 725, "widest_gap_cm-1": 14, "branch_groups": [{"branches": 108, "range_cm-1": [0, 643], "kinetic_energy_percent": {"O": 62, "Ti": 32}}, {"branches": 12, "range_cm-1": [657, 863], "kinetic_energy_percent": {"O": 88, "Ti": 12}}], "zero_point_energy_meV_per_atom": 70.3, "vibrational_free_energy_meV_per_atom": {"50 K": 70, "100 K": 69, "200 K": 61, "298 K": 46, "600 K": -34, "1000 K": -196}, "vibrational_entropy_J_per_K_mol_atoms": {"50 K": 1.0, "100 K": 3.9, "200 K": 11.1, "298 K": 17.7, "600 K": 32.5, "1000 K": 44.6}, "isochoric_heat_capacity_J_per_K_mol_atoms": {"50 K": 2.2, "100 K": 6.7, "200 K": 14.4, "298 K": 18.6, "600 K": 23.0, "1000 K": 24.2}, "isochoric_specific_heat_at_298_K_J_per_g_K": 0.589, "mean_on_site_force_constant_N_per_m": {"Ba": 74, "Ti": 342, "O": 208}, "rms_displacement_along_one_axis_at_298_K_Å": {"Ba": 0.095, "Ti": 0.072, "O": 0.076}, "rms_displacement_along_one_axis_at_0_K_Å": {"Ba": 0.04, "Ti": 0.041, "O": 0.055}, "rms_displacement_by_axis_at_298_K_Å": {"Ba": {"a": 0.095, "b": 0.098, "c": 0.095}, "Ti": {"a": 0.073, "b": 0.072, "c": 0.07}, "O": {"a": 0.076, "b": 0.076, "c": 0.078}}}, "structure": {"cell": {"a": 7.481, "b": 7.538, "c": 9.893, "alpha": 72.44, "beta": 74.54, "gamma": 60.98}, "sites": [["Ba", "2i", 0.1757, 0.0313, 0.1307], ["Ti", "2i", 0.0919, 0.1554, 0.503], ["Ti", "2i", 0.1813, 0.3715, 0.7517], ["Ti", "2i", 0.2548, 0.5079, 0.2793], ["Ti", "2i", 0.2908, 0.5411, 0.9809], ["Ti", "2i", 0.3692, 0.7247, 0.5028], ["Ti", "2i", 0.4218, 0.9164, 0.7682], ["O", "2i", 0.0472, 0.4147, 0.3743], ["O", "2i", 0.0628, 0.6754, 0.1405], ["O", "2i", 0.1017, 0.8739, 0.5995], ["O", "2i", 0.1302, 0.542, 0.8721], ["O", "2i", 0.1909, 0.7115, 0.3767], ["O", "2i", 0.2236, 0.1513, 0.6397], ["O", "2i", 0.2406, 0.8288, 0.8904], ["O", "2i", 0.3317, 0.9899, 0.3875], ["O", "2i", 0.3442, 0.2925, 0.1395], ["O", "2i", 0.3734, 0.1308, 0.853], ["O", "2i", 0.3818, 0.4457, 0.6092], ["O", "2i", 0.4446, 0.5828, 0.117], ["O", "2i", 0.4827, 0.2763, 0.3666]], "relaxed_in": "r²SCAN", "starting_structure": "a measured one from the Crystallography Open Database"}, "ground_state": {"method": "r²SCAN", "program": "dft", "energy_above_hull_meV_per_atom": 1, "magnetic_order": "none"}, "notes_on_the_results": {"notes": ["The zone's boundary is listed only where a wave doubles the cell. The softest mode there has 45% of its kinetic energy on Ti, 28% on Ba and 27% on O. Ti moves furthest."]}, "run_times": {"this_property": ["r²SCAN single point, 541 runs: from 28 s (40 atoms, 4×4×4 k-mesh) to 5.4 min (80 atoms, 32 k-points) on 16 vCPUs, summing to 12 h.", "r²SCAN DFPT permittivity and Born charges with their ground state (40 atoms, 3×3×3 k-mesh, further k-points of its own for the field's response): 61 s on 16 vCPUs (AMD EPYC).", "phonopy, phonon spectrum and thermal properties from given force constants (40 atoms): 21 s on 4 vCPUs (AMD EPYC).", "phonopy, phonon density of states from given force constants (40 atoms): 15 s on 4 vCPUs (Intel Xeon).", "phonopy, phonon dispersion from given force constants (40 atoms): 3 s on 4 vCPUs (Intel Xeon).", "Together these used 197 vCPU-hours."]}}